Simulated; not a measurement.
{"formula": "CsMgH3", "space_group": "R-3m", "property": "point defect", "of": {"defect": "Sc on Mg's site", "site": ["Mg", "6c", 0, 0, 0.3791]}, "method": {"name": "HSE06 supercell at one k-point, with the atoms held where r²SCAN left them after a search in PBEsol, and corrected for its size", "program": "VASP 6.6.1, with our DFT code for the band gap and the permittivities, and pydefect 0.10.1 for the correction"}, "notes": ["Where Sc has a partly filled d or f shell, its levels are less sure, since its structures and spins come from semilocal functionals, and a hybrid too can misplace such a shell.", "Only the nearest neighbours are listed, so longer bonds may be left out.", "The remaining notes are on the crystal's structure and ground state.", "The measured crystal that matches it was made under high pressure, and may be only metastable at normal pressure.", "The gap in r²SCAN is typically 20 to 30% too narrow, by our tests."], "caution": "Some of these results are doubtful; see the notes after them.", "values": {"host_band_gap_eV": 3.67, "stable_charges": [1, 0], "transition_levels": [{"charges": "+1/0", "above_valence_band_eV": 2.79, "below_conduction_band_eV": 0.89}]}, "structure": {"cell": {"a": 6.232, "c": 22.249}, "sites": [["Cs", "3a", 0, 0, 0], ["Cs", "6c", 0, 0, 0.2132], ["Mg", "3b", 0, 0, 0.5], ["Mg", "6c", 0, 0, 0.3791], ["H", "9e", 0.5, 0, 0], ["H", "18h", 0.1362, 0.8638, 0.5591]], "relaxed_in": "r²SCAN", "starting_structure": "a measured one, of the deuterated compound, from the Crystallography Open Database"}, "ground_state": {"method": "r²SCAN", "program": "our DFT code", "energy_above_hull_meV_per_atom": 0, "magnetic_order": "none"}, "notes_on_the_results": {"notes": ["Charges from +1 to −3 were calculated, in a supercell of 60 atoms whose images lie 10.3 Å apart. There, at one mean-value k-point, away from Γ, VASP relaxed 25 defect structures with PBEsol, and then, with r²SCAN, the best at each charge that the defect held. A relaxation stops, often at its first step in the second functional, once it is predicted to gain under 4 meV more in the first or 8 meV in the second, and that gain is counted. One that runs out of steps may have up to 50 meV left. The size correction (after Kumagai and Oba) uses a static permittivity of 7.9. Of two sites it is on the one that is lowest at a charge of +1, by 0.21 eV in PBEsol. Its other charges were started only there, and on another site its levels may differ.", "VASP then ran HSE06 on two of the defect's structures and on the perfect cell, with the atoms held. Those are the states that were stable in r²SCAN or might become so, with any other spin that lay lowest in PBEsol but that neither of the two could hold, and the hybrid hasn't tested any other charge. The valence-band top is the perfect cell's highest level, moved by r²SCAN's step from its k-point to the true top, and the gap of 3.7 eV is HSE06's by our DFT code.", "As the Fermi level rises through the gap, the defect's charge goes from +1 to 0. (+1/0) lies 2.79 eV above the valence-band top and 0.89 eV below the conduction-band bottom. No negative state was found to be stable in the gap.", "Counting from the valence-band top, the study from r²SCAN's energies, in the same gap, has (+1/0) at 2.80 eV.", "At a charge of +1, it has 6 H at 1.96 to 2.04 Å, where Mg had 6 H at 2.01 to 2.07 Å. At a charge of 0, with one unpaired electron and 91% of the atoms' spin on one Sc, it has 6 H at 2.06 to 2.14 Å, where Mg had 6 H at 2.01 to 2.07 Å.", "HSE06 often makes so wide a gap too narrow, by a few tenths of an eV or, in the widest, by over 2 eV, so levels may lie further from one edge or both than is given, and one just inside the true gap may be missed.", "Another form of this crystal is 3 meV per atom lower, so this one may be unstable to a distortion that this supercell can't hold."], "on_the_method": {"known_error": "Twenty donors' levels were 0.13 eV from measured ones on average, but the eight deeper than 0.1 eV were 0.3 off and the worst 1.2."}}, "run_times": {"this_property": ["Our DFT code, r²SCAN single point (15 atoms, 49 k-points): 6 s on 4 vCPUs (Intel Xeon).", "Our DFT code, HSE06 single point with band energies (15 atoms, 25 k-points, bands at 2 k-points): 21 s on 16 vCPUs (AMD EPYC).", "Our DFT code, r²SCAN single point with band energies (15 atoms, 108 k-points, bands at 4 k-points): 10 s on 4 vCPUs (Intel Xeon).", "Our DFT code, r²SCAN DFPT Γ-point phonons, permittivity and Born charges with their ground state (15 atoms, 49 k-points, further k-points of its own for the field's response): 17 s on 16 vCPUs (AMD EPYC).", "pydefect, finite-size charge corrections, 28 runs: 2 to 4 s each on 4 vCPUs, summing to 72 s.", "Its runs, timed or not, include those on the perfect crystal, and the semilocal search for the defect's structures."]}}